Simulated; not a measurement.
{"formula": "Li2O", "space_group": "Fm-3m", "property": "the elastic constants, and the bulk, shear and Young's moduli", "method": {"name": "small strains, starting from the crystal as relaxed in revPBE", "program": "our DFT code", "run_in": "revPBE", "as_run": ["Our DFT code strained the relaxed crystal, in revPBE."], "in_general": "The cell is strained slightly along each independent direction, its atoms are relaxed, and the elastic constants are read from the stresses, in the ground state's own method and magnetic order. The moduli are Hill's means for a dense polycrystal at 0 K. They say how a perfect crystal gives at first, and nothing of when it yields or breaks. Our DFT code, VASP or ABINIT gives the forces and stresses, and our own scripts fit the constants to them. Outside our DFT code they also relax the atoms, and they correct VASP's stress for its cutoff."}, "notes": ["Our DFT code strained the relaxed crystal, in revPBE."], "values": {"bulk_modulus_in_GPa": 73, "shear_modulus_in_GPa": 63, "Young's_modulus_in_GPa": 146}, "structure": {"cell": {"a": 4.685}, "sites": [["Li", "8c", 0.25, 0.25, 0.25], ["O", "4a", 0, 0, 0]], "relaxed_in": "revPBE", "starting_structure": "a measured one from the Crystallography Open Database"}, "notes_on_the_results": {"notes": ["Elastic constants in GPa (atoms relaxed under strains of about 1%): C₁₁ = 191, C₁₂ = 14.0, C₄₄ = 49.8.", "A polycrystal, by Hill's mean: bulk modulus 72.9 GPa, shear modulus 62.7 GPa, Young's modulus 146 GPa, Poisson's ratio 0.17."]}, "run_times": {"this_calculation": ["Our DFT code, revPBE relaxation in a fixed cell for the elastic constants, 2 runs (3 atoms, 9×9×9 k-mesh): 1 s (1 step) and 2 s (3 steps) on 4 vCPUs (Intel Xeon)."]}}